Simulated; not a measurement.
{"molecule": "ReO(NMe2)", "what": "The cross section and rate for the ionisation of (dimethylamido)oxorhenium by electrons, with its polarisability, in the gas", "formula": "C2H6NORe", "ligands": {"NMe2": "dimethylamido"}, "about": "Each species is calculated as one molecule in vacuum, in its lowest form found. Molecules are chosen to fill series, and some have never been made.", "series": ["The ions of MO(NMe2), in the gas", "The ions of Re(O)X, in the gas", "The ions of ReOₙ(NMe2), in the gas"], "method": {"structure": "The lowest form found of the neutral, a triplet, from starts that the learned potential OrbMol-v2 proposed. It was relaxed in ωB97X-D3(BJ), in PySCF.", "cross_section": "The binary-encounter-Bethe (BEB) model of Kim and Rudd (Phys. Rev. A 50, 3954), a formula with no fitted constant, on the binding and kinetic energies of Hartree–Fock orbitals from PySCF 2.15.1. Those are in def2-TZVP. The level with the largest share (79%) of the orbital that ωB97X-D3(BJ)'s ion lacks is moved to ωB97M-V's vertical ionisation energy, as is any that lies above that, and the others keep Hartree–Fock's energies, which are often too deep. The rates depend strongly on those levels, so they're rougher than the peak. It's the total over all the ions that a collision gives, but leaves out excitation followed by autoionisation. Orbitals of like energies are listed together. Atoms beyond Ne have that basis uncontracted, and SBKJC core potentials, after Huo and Kim (Chem. Phys. Lett. 319, 576). Ionisation from those cores is left out.", "on_G₀W₀'s_levels": "The same sum, on ωB97X-D3(BJ)'s orbitals in that basis, with their binding energies from PySCF's G₀W₀ (density-fitted, by analytic continuation), and with no level moved. Each estimates a band of the photoelectron spectrum, without spin–orbit coupling, though beyond about 20 eV a real band often breaks up into satellites. Levels that DFT puts deeper than 40 eV only keep DFT's energies, and are marked so. A level's make-up is Löwdin's, in the free atoms' orbitals. Each spin has levels of its own, which only roughly stand for the ion's multiplets.", "dipole_and_polarisability": "ωB97M-V without its VV10 term, in PySCF, with all electrons in x2c-TZVPPall and diffuse functions. The polarisability is the electronic part alone, from the dipole in small static fields."}, "checks_against_measurements": ["On 1 measured peak cross section of a transition metal's compound, BEB on Hartree–Fock's levels is off by 0.30 Å² (2.0%), but that is too few to judge. BEB on G₀W₀'s levels is off by 9.7%.", "The rates, and the cross sections away from the peak, aren't checked.", "On 23 measured first photoelectron bands of transition metals' compounds (mostly closed shells), G₀W₀ is off by a mean of 0.25 eV (2.6%) and at most 0.7 eV, which passes the limit of 5% that was set beforehand. Their deeper levels aren't checked.", "On 16 measured polarisabilities (of hydrides, halides, three metallocenes and OsO4), ωB97M-V is off by a mean of 0.31 Å³ (3.6%), which passes the limit of 6% that was set beforehand, as do its trends. It had no case like this one, so this counts as unchecked."], "vertical_ionisation_energy_eV": {"ωB97M-V": 7.54, "PBE0-D3(BJ)": 7.26, "r²SCAN-D4": 7.18, "B2GP-PLYP-D3(BJ)": 7.37, "CCSD(T)": 7.35}, "Hartree–Fock_orbitals_[binding_eV,kinetic_eV,electrons]": [[8.3, 39.4, 1, "moved to the ionisation energy"], [8.9, 30.3, 1], [9.5, 46.3, 1], [10.4, 50.8, 1], [10.9, 41.3, 1], [12.0, 44.7, 1], [13.1, 51.0, 2], [13.8, 52.6, 2], [14.4, 59.1, 1], [14.7, 45.6, 1], [14.9, 39.4, 1], [14.9, 59.0, 1], [15.3, 38.4, 2], [15.7, 27.8, 2], [17.5, 35.3, 2], [17.8, 26.8, 2], [18.5, 33.0, 2], [23.6, 41.0, 2], [27.0, 37.2, 2], [32.6, 70.4, 1], [33.3, 58.6, 2], [33.9, 71.7, 1], [56.7, 54.2, 2], [59.4, 52.9, 2], [60.9, 52.6, 2], [100.5, 39.9, 1], [102.7, 39.4, 1], [306.9, 435.9, 4], [424.1, 601.9, 2], [559.3, 794.6, 2]], "BEB_cross_section_Å²": {"8 eV": 0.0502, "10 eV": 0.408, "12 eV": 1.05, "15 eV": 2.25, "20 eV": 4.99, "30 eV": 9.18, "50 eV": 12.7, "70 eV": 13.6, "100 eV": 13.5, "200 eV": 11.0, "500 eV": 6.57, "1000 eV": 4.02}, "its_peak": {"eV": 78, "Å²": 13.7}, "BEB_rate_coefficient_for_Maxwellian_electrons_m³_per_s": {"kT = 2 eV": {"value": 5.7e-16, "with_the_methods'_highest_and_lowest_ionisation_energies": [5.7e-16, 6.5e-16]}, "kT = 3 eV": {"value": 3.5e-15, "with_the_methods'_highest_and_lowest_ionisation_energies": [3.5e-15, 3.8e-15]}, "kT = 5 eV": {"value": 2e-14, "with_the_methods'_highest_and_lowest_ionisation_energies": [2e-14, 2e-14]}, "kT = 10 eV": {"value": 9.5e-14, "with_the_methods'_highest_and_lowest_ionisation_energies": [9.5e-14, 9.7e-14]}}, "on_G₀W₀'s_levels": {"G₀W₀_levels_[binding_eV,kinetic_eV,electrons,make-up]": [[7.0, 30.1, 1, "49% Re 6s, 43% Re 5d"], [8.2, 30.5, 1, "53% Re 6s, 32% Re 5d"], [8.3, 49.9, 1, "52% Re 5d, 25% N 2p"], [8.7, 51.6, 1, "80% Re 5d"], [10.0, 42.9, 1, "57% N 2p"], [10.5, 44.0, 1, "47% Re 5d, 33% N 2p"], [11.7, 54.2, 1, "55% O 2p"], [12.1, 51.2, 1, "40% O 2p, 20% N 2p"], [12.4, 53.9, 1, "67% O 2p, 28% Re 5d"], [12.7, 53.1, 1, "62% O 2p, 33% Re 5d"], [13.0, 65.7, 2, "66% O 2p, 20% Re 5d"], [13.8, 39.3, 2, "38% C 2p, 24% H 1s"], [14.3, 37.9, 2, "38% C 2p, 25% H 1s"], [14.9, 28.4, 2, "59% C 2p, 37% H 1s"], [16.3, 36.3, 2, "44% C 2p, 30% N 2p"], [16.6, 27.4, 2, "50% C 2p, 23% H 1s"], [17.1, 33.4, 2, "40% C 2p, 26% N 2p"], [21.1, 42.1, 2, "30% H 1s, 24% C 2s"], [24.0, 38.6, 2, "47% C 2s, 30% H 1s"], [27.8, 78.3, 2, "68% O 2s"], [28.7, 53.8, 2, "38% N 2s, 20% C 2s"], [51.9, 54.2, 2, "100% Re 5p", "DFT's"], [53.9, 53.2, 4, "97% Re 5p", "DFT's"], [91.4, 40.4, 2, "98% Re 5s", "DFT's"], [281.0, 435.5, 4, "99% C 1s", "DFT's"], [393.3, 601.4, 2, "100% N 1s", "DFT's"], [523.2, 793.9, 2, "100% O 1s", "DFT's"]], "BEB_cross_section_Å²": {"8 eV": 0.151, "10 eV": 0.883, "12 eV": 1.84, "15 eV": 3.6, "20 eV": 6.94, "30 eV": 11.6, "50 eV": 15.3, "70 eV": 16.1, "100 eV": 15.7, "200 eV": 12.5, "500 eV": 7.42, "1000 eV": 4.52}, "its_peak": {"eV": 74, "Å²": 16.1}, "BEB_rate_coefficient_for_Maxwellian_electrons_m³_per_s": {"kT = 2 eV": 1e-15, "kT = 3 eV": 5.8e-15, "kT = 5 eV": 2.9e-14, "kT = 10 eV": 1.2e-13}, "agreement": "Its first level, at 7.05 eV, is 5% below ωB97M-V's vertical ionisation energy without its spin–orbit shift. Its peak is 17% above that on Hartree–Fock's levels, and its rate at kT = 3 eV is 63% above theirs."}, "in_ωB97M-V": {"dipole_moment_D": 5.11, "mean_polarisability_Å³": 13.2}, "atoms_in_ωB97X-D3(BJ)_Å": "Re 0.000 0.000 0.000; O -1.609 -0.355 0.321; C 2.418 0.314 -1.288; N 1.061 -0.160 -1.543; C 0.811 -0.633 -2.886; H 3.146 -0.489 -1.442; H 2.662 1.164 -1.932; H 2.520 0.652 -0.246; H -0.223 -0.966 -2.970; H 0.986 0.169 -3.612; H 1.474 -1.472 -3.126", "run_times": ["ωB97X-D3(BJ) relaxations of a neutral species, with its vibrations, and its single points in four functionals and with spin–orbit coupling, and its ions at that structure, its Hartree–Fock orbitals and its dipole in small fields, in PySCF (11 atoms): 1,773 s on 8 vCPUs (AMD EPYC).", "ωB97X-D3(BJ) single points of a neutral and its cation, with the neutral's Hartree–Fock orbitals and G0W0 levels, in PySCF (11 atoms): 98 s on 4 vCPUs (AMD EPYC)."]}